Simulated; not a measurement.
{"formula": "Pu2F5", "space_group": "C2/c", "property": "relaxed structure and formation energy", "method": {"name": "r²SCAN+U (U = 1 eV on Pu)", "program": "dft", "known_error": "On 18 oxides and halides of Np and Pu in our tests, each left out of the fit of its elements' energies, it missed measured formation enthalpies by 0.04 eV per atom on average, but, partly against estimated enthalpies, it put some halides 0.05 to 0.27 too low."}, "notes": ["DFT took every step of the relaxation. No distortion of lower symmetry was looked for, except any that an order of spins or orbitals brings, so the crystal may be unstable against one.", "The values with spin–orbit coupling rest on a further run, with no atom moved and the spins started along c. All the others leave it out.", "The hull is built from a list of measured and predicted phases of these elements, in the same method. Most of those were relaxed by a learned potential and then loosely by DFT, which in a few left the potential's cell as it was.", "The energies of the metals with a U, and of O₂, F₂ and Cl₂, each have a shift that is fitted to measured formation enthalpies.", "The density takes Pu's mass number as 244.", "A label such as F1 counts that element's sites, in the structure's order.", "The formation energy is relative to Pu's fitted energy and F₂'s fitted energy.", "The moments on plutonium are the spins alone, without the orbital moment, which opposes the spin and is usually as large or larger. The real moments on plutonium, and their order, may be quite different, or they may vanish. With five 5f electrons plutonium's real moment is about 1 μB at most, and with six it is zero, so a larger spin here doesn't mean a larger real moment.", "Plutonium has no stable isotope, so this crystal is radioactive.", "Its gap is called direct or indirect in the zone of the magnetic cell, which is twice as large as the crystal's primitive cell and folds its bands.", "The formation energy isn't corrected for spin–orbit coupling.", "In our tests on NpO₂ and PuO₂, the gap in r²SCAN+U was 0.9 to 1.4 eV too narrow (against the measured gaps in McCleskey et al., J. Appl. Phys. 113, 013515, 2013).", "r²SCAN+U can choose the wrong magnetic order, or give one to a crystal that really has none."], "caution": "Some of these results are doubtful; see the notes after them.", "structure": {"cell": {"a": 13.077, "b": 4.618, "c": 6.938, "beta": 99.84}, "sites": [["Pu", "8f", 0.1117, 0.1921, 0.0858], ["F", "4e", 0, 0.8447, 0.25], ["F", "8f", 0.0844, 0.322, 0.4275], ["F", "8f", 0.2151, 0.1146, 0.8308]], "relaxed_in": "r²SCAN+U (U = 1 eV on Pu)", "before_relaxation": {"source": "a calculated one from the Alexandria database", "space_group": "C2/c", "cell": {"a": 13.128, "b": 4.717, "c": 6.911, "beta": 99.77}, "sites": [["Pu", "8f", 0.1124, 0.1959, 0.0839], ["F", "4e", 0, 0.8634, 0.25], ["F", "8f", 0.0826, 0.3278, 0.4311], ["F", "8f", 0.2189, 0.0934, 0.834]]}}, "values": {"formation_energy_eV_per_atom": -3.981, "energy_above_hull_meV_per_atom": 46, "band_gap_eV": 0.6, "gap_is_direct": true, "least_direct_gap_eV": 0.6, "density_g_per_cm3": 9.38, "volume_Å3_per_atom": 14.74, "magnetic_order": "antiferromagnetic", "kind_of_order_is_decided_in_this_method": false, "net_moment_μB_per_formula_unit": 0.0, "band_gap_with_spin_orbit_eV": 0.64, "dimensions_of_bonding": 3, "is_polar": false, "nearest_neighbours_Å": {"Pu–F": 2.41}, "neighbours": {"Pu": "9 F at 2.41 to 2.62 Å", "F1": "4 Pu (2 at 2.54 and 2 at 2.56 Å)", "F2": "4 Pu at 2.50 to 2.62 Å", "F3": "3 Pu (1 at 2.41, 1 at 2.43 and 1 at 2.44 Å)"}, "shortest_distances_of_other_pairs_Å": {"Pu–Pu": 3.45}, "lowest_mixture_of_other_formulas": [{"formula": "PuF3", "space_group": "P6_3cm", "share_of_atoms": 0.952, "formation_energy_eV_per_atom": -4.229, "structure_is_by_analogy": true}, {"formula": "Pu", "share_of_atoms": 0.048}], "energy_above_that_mixture_meV_per_atom": 46}, "notes_on_the_results": {"notes": ["Through its 9 F, Pu shares faces with 4 Pu, edges with 2 Pu, and corners with 7 Pu.", "Started from a learned potential's guess instead, DFT relaxes the crystal into another form, which isn't clearly lower.", "Another structure of this formula, one from Alexandria in space group Ibam, lies 30 meV per atom below the crystal. That structure has a formation energy of −4.011 eV per atom and 13.7 Å³ per atom, and is listed with 14 atoms in its primitive cell. On its own mesh of k-points, that structure's gap is zero in r²SCAN+U (a full calculation may find another magnetic order, and a gap that differs by about 1 eV).", "The lowest calculated mixture of competing phases rests on the fitted energy of Pu, with which that metal's compounds can be off by 1 eV for each of its atoms. Alloys and other metal-rich compounds of Pu are left out in r²SCAN+U, and one of them might lower the mixture.", "The magnetic order is undecided, since the lowest states are too close to rank with confidence.", "Occupations of the f shells' natural orbitals, out of 1 for each spin, with U = 1 eV on Pu: Pu, majority 1.00 × 2, 0.99 × 3, 0.46, 0.03 and minority 0.02 × 3, 0.01 × 4. These 5f orbitals are found without spin–orbit coupling, which would mix them, so the real states are combinations of them.", "The electrons with a U may settle in several states, and this is the lowest that a search found in this cell.", "Spin–orbit coupling changes the gap by at most a third, and on average narrows the direct gaps by under a third of the least one, so the bands are taken not to be inverted by it. Its band edges weren't searched for again with spin–orbit coupling, so its gap with that may be too wide."]}, "run_times": {"relaxation_and_ground_state": ["The learned potential PET-OMat, first guess at the structure, which DFT may not use (14 atoms): 14 s on 4 vCPUs (AMD EPYC).", "r²SCAN+U single point, 15 runs (spin-polarised): from 32 s (28 atoms, 12 k-points, light settings) to 3.4 min (14 atoms, 50 k-points) on 4 vCPUs, summing to 19 min.", "r²SCAN+U single point, 31 runs (spin-polarised): from 15 s (14 atoms, 72 k-points, light settings) to 21 min (56 atoms, 24 k-points, light settings) on 16 vCPUs, summing to 76 min.", "r²SCAN+U search for the lowest filling of the orbitals, 4 runs (spin-polarised, light settings): from 26 s to 9.9 min (both of those: 14 atoms, 15 k-points) on 4 vCPUs, summing to 12 min.", "r²SCAN+U relaxation, 5 runs (spin-polarised): from 52 s (14 atoms, 50 k-points, 6 steps) to 18 min (14 atoms, 192 k-points, 22 steps) on 16 vCPUs, summing to 26 min.", "r²SCAN+U relaxation (28 atoms, 96 k-points, spin-polarised, 12 steps): 25 min on 32 vCPUs (Intel Xeon).", "r²SCAN+U single point, with its SCF unconverged (28 atoms, 36 k-points, spin-polarised, light settings): 1.7 min on 16 vCPUs (Intel Xeon).", "r²SCAN+U relaxation, with its SCF unconverged (28 atoms, 96 k-points, spin-polarised): 2.5 min on 16 vCPUs (AMD EPYC).", "r²SCAN+U single point with band energies, 3 runs (28 atoms, spin-polarised): from 47 s (36 k-points, bands at 11 k-points) to 2.9 min (96 k-points, bands at 58 k-points) on 16 vCPUs, summing to 5.3 min.", "r²SCAN+U+SOC single point with band energies (28 atoms, 36 k-points, bands at 11 k-points): 11 min on 16 vCPUs (AMD EPYC).", "Together these used 48 vCPU-hours."]}}